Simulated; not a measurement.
{"subject": "Diffusion of one Bi adatom on graphene", "series": ["Adatoms on graphene, in which the adatom changes", "Bi adatoms on free-standing monolayers, in which the monolayer changes"], "substrate": "The cell has C₅₀ and one adatom, in 12.27 × 12.27 Å at 60°, and is 15.5 Å high. The sheet is free-standing, with no atom held, and its unstrained r²SCAN+rVV10 lattice constant is 2.455 Å. The clean slab was relaxed in each semilocal method, also from one random shake, which found nothing lower by over 0.02 eV.", "method": {"r²SCAN+rVV10": "Plane-wave PAW in the DFT code, with a cutoff of 450 eV (the middle of a smooth one), 4 × 4 k-points centred on Γ, Gaussian smearing of 0.05 eV extrapolated to zero, and a dipole correction. Spin is collinear, with a free moment. Each site and saddle is converged to 0.03 eV/Å on DFT's own forces, and each saddle's DFT curvature along its path is negative or nearly zero, unless a doubt says otherwise. Forces had an SCF tolerance of 1e-6 eV an atom, which is looser than the default. Each energy had the default, and the program's search for lower electronic states.", "rev-vdW-DF2": "Converged in the same way at its own lattice constant (+0.4%), with a cutoff of 420 eV. r²SCAN+rVV10's points didn't give its barriers, so it had a search of its own, from those paths.", "PBEsol": "Converged in the same way at its own lattice constant (+0.2%), with a cutoff of 420 eV. r²SCAN+rVV10's points didn't give its barriers, so it had a search of its own, from those paths.", "search": "The learned potential PET-MAD-S v1.6.0 and then PET-OMat-S v1.0.0, corrected to this case's 178 r²SCAN+rVV10 points, proposed the structures. From 4 unlike places it found 2 sites and traced 2 paths between sites. Exchange with the surface's atoms isn't covered. Every energy here is DFT's, but which sites a saddle joins, and the stability of each point in other directions, rest on that corrected potential.", "left_out": "The energies have no zero-point or thermal part, and no spin–orbit coupling. The cell is neutral, and the surface has no defects but those named."}, "known_errors": ["Against 87 measured barriers on flat faces, mostly of metals, r²SCAN+rVV10's median error is 26% (0.08 eV), more often too high than too low, which misses our mark of 20%. Between cases that share an adatom or a substrate and differ by over 0.1 eV, it has the right order in 169 of 186 pairs, with a mean error of 47% of the mean difference. The measurements have errors too, and those of different laboratories sometimes differ severalfold. Only 9 of them aren't on metals (Ge(001), Si(001), TiO2(110), graphene), and there the median error is 31% (0.09 eV), or 26% in PBEsol.", "Against 26 measured adsorption energies of metal atoms, nearly all on metals, r²SCAN+rVV10's median error is 26% (0.53 eV; always guessing the measured median gives 15%), and it binds too strongly in 21. That misses our mark of 10%.", "A harder search from other starts, begun on another potential, was made for 10 random cases of this sort. It changed 1 of 8 barriers by over 0.03 eV (+0.03 eV), and 1 more had a value in only one of the searches. Rearranged structures are only met by chance, and it met one over 0.1 eV below the usual search's lowest in none of those cases. In one its lowest site was 0.4 eV (15%) higher.", "In 5 random cases on sheets, a wider cell changed barriers by a mean of 0.01 eV (2% of their mean size) and at most 0.02 eV, and adsorption energies by a mean of 0.03 eV (1% of their mean size) and at most 0.08 eV. In 1 case the larger cell gave no barrier."], "meanings": "An adsorption energy is from the clean slab and the free atom, and is negative where the atom binds. A barrier for hopping is the highest saddle on the lowest route that was found from the adatom's lowest site to a copy of it, less that site's energy. A structure counts as rearranged, and not as a site, if an atom of the slab has left its place, or if the adatom lies over 2 Å below where it would touch the slab from above (by covalent radii).", "doubts": ["Some of these results are doubtful; see the notes after them."], "energies_eV": {"barrier for hopping, in the easiest direction": {"rev-vdW-DF2": 0.002}, "adsorption energy": {"r²SCAN+rVV10": -0.181, "rev-vdW-DF2": -0.186, "PBEsol": -0.041}}, "not_found": ["r²SCAN+rVV10 has no barrier for hopping in the easiest direction, as it didn't converge on a saddle at the top of the path.", "PBEsol has no barrier for hopping in the easiest direction, as it didn't converge on a saddle at the top of the path."], "agreement_between_methods": ["The adsorption energy spans 0.145 eV among these 3 methods, or 107% of their mean size.", "They agree on the sign of each energy that more than one of them gives."], "rates_per_second": {"about": "At 25, 100, 250 and 400 °C, for crossing one copy of that saddle from the site that its barrier counts from, by transition-state theory with no tunnelling or recrossing. The prefactors haven't been checked against measurements, and an error of 0.1 eV in a barrier changes a rate 49-fold at 25 °C and 5.6-fold at 400 °C.", "hopping, in the easiest direction": {"prefactor": "6.2e12, 7.8e12, 1.1e13, 1.4e13 (assumed to be kT/h, so these rates may be tenfold off or more)", "note": "The barrier is under 3 kT from 25 °C in rev-vdW-DF2. The motion is then no longer by separate hops, and the rate is only a scale.", "rev-vdW-DF2": "5.7e12, 7.3e12, 1.0e13, 1.4e13"}}, "sites_and_saddles_in_r²SCAN+rVV10": {"lowest site": {"place": "a hexagon's centre", "nearest_neighbours_A": "1 C at 3.89, 1 C at 3.90, 1 C at 3.92, 1 C at 3.93, 2 C at 3.96, 1 C at 4.57, 1 C at 4.58, 1 C at 4.62, 1 C at 4.63", "height_over_the_clean_slab's_outermost_atom_A": 3.65, "most_displaced_atom_of_the_slab": "C, by 0.02 Å", "adatom's_Bader_charge_e": 0.03, "adatom's_Hirshfeld_moment_muB": 2.85, "cell's_moment_muB": 3.0, "change_in_the_work_function_eV": 0.08, "atoms_around_the_adatom_A": "Bi 0.00 0.00 0.00; C -1.16 -0.63 -3.66; C 0.07 -1.34 -3.66; C -1.16 0.79 -3.66; C 1.29 -0.63 -3.66; C 0.07 1.50 -3.66; C 1.29 0.79 -3.66"}, "other site 1": {"energy_over_the_lowest_site_eV": 0.0, "place": "0.5 Å from a hexagon's centre", "nearest_neighbours_A": "1 C at 3.78, 1 C at 3.85, 1 C at 3.90, 1 C at 4.02, 1 C at 4.08, 1 C at 4.14, 1 C at 4.34, 1 C at 4.45", "height_over_the_clean_slab's_outermost_atom_A": 3.65, "most_displaced_atom_of_the_slab": "C, by 0.02 Å", "adatom's_Bader_charge_e": 0.03, "adatom's_Hirshfeld_moment_muB": 2.85, "cell's_moment_muB": 3.0, "change_in_the_work_function_eV": 0.07, "atoms_around_the_adatom_A": "Bi 0.00 0.00 0.00; C 0.09 -0.92 -3.67; C -1.14 -0.21 -3.67; C 1.32 -0.21 -3.67; C -1.14 1.21 -3.66; C 1.32 1.21 -3.66; C 0.09 1.92 -3.66"}}, "in_the_other_searches": {"rev-vdW-DF2": {"lowest site": {"place": "a hexagon's centre", "nearest_neighbours_A": "2 C at 3.91, 1 C at 3.94, 1 C at 3.95, 1 C at 3.97, 1 C at 3.98, 1 C at 4.58, 1 C at 4.59, 1 C at 4.63, 1 C at 4.65", "size_of_the_adatom's_moment_muB": 2.84}, "saddle of the easiest hop": {"place": "0.3 Å from a bond's middle", "nearest_neighbours_A": "1 C at 3.81, 1 C at 3.87, 1 C at 4.07, 1 C at 4.18, 1 C at 4.24, 1 C at 4.35, 1 C at 4.36, 1 C at 4.41", "size_of_the_adatom's_moment_muB": 2.86}}, "PBEsol": {"lowest site": {"place": "a hexagon's centre", "nearest_neighbours_A": "1 C at 3.98, 1 C at 3.99, 1 C at 4.02, 1 C at 4.03, 2 C at 4.06, 2 C at 4.65, 1 C at 4.71, 1 C at 4.72, 1 C at 4.77", "size_of_the_adatom's_moment_muB": 2.86}}}, "clean_surface": {"work_function_eV": {"r²SCAN+rVV10": 4.27, "rev-vdW-DF2": 4.4, "PBEsol": 4.31}}, "free_atom": {"moment_muB": {"r²SCAN+rVV10": 3.0, "rev-vdW-DF2": 3.0, "PBEsol": 3.0}}, "notes_on_the_results": {"doubts": ["A barrier this small isn't resolved, and says only that the surface is flat to within about 0.01 eV.", "The search in rev-vdW-DF2 ended with a site or path that DFT hadn't converged and that might change a barrier."]}, "run_times": ["r²SCAN+rVV10 scan of a sheet's lattice constant in the DFT code (2 atoms): 6 s on 8 vCPUs (AMD EPYC).", "r²SCAN+rVV10 relaxation of a clean slab (50 atoms): 67 s on 16 vCPUs (AMD EPYC).", "search for sites and paths on the learned potential PET-MAD-S v1.6.0 (51 atoms): 42 s on 8 vCPUs (Intel Xeon).", "r²SCAN+rVV10 single points that steer the search in the DFT code, 4 runs (51 atoms): 84 to 251 s each on 16 vCPUs (AMD EPYC, Intel Xeon, Intel Xeon 6975P-C).", "search for sites and paths on the learned potential PET-OMat-S v1.0.0, corrected to the DFT points so far, 30 runs (51 atoms): 89 to 654 s each on 8 vCPUs (AMD EPYC, Intel Xeon).", "r²SCAN+rVV10 points that settle a minimum, and its search for lower states, in the DFT code, 6 runs (51 atoms): 504 to 1,059 s each on 16 vCPUs (AMD EPYC, AMD EPYC 9755, Intel Xeon, Intel Xeon 6975P-C).", "r²SCAN+rVV10 points that settle a saddle, and its search for lower states, in the DFT code, 12 runs (51 atoms): 229 to 5,076 s each on 16 vCPUs (AMD EPYC, AMD EPYC 9755, Intel Xeon).", "r²SCAN+rVV10 single point of a clean slab, with the search for lower states, in the DFT code (50 atoms): 53 s on 16 vCPUs (AMD EPYC).", "r²SCAN+rVV10 states of a free atom in the DFT code (1 atoms): 44 s on 8 vCPUs (AMD EPYC).", "rev-vdW-DF2 scan of a sheet's lattice constant in the DFT code (2 atoms): 8 s on 8 vCPUs (AMD EPYC).", "rev-vdW-DF2 relaxation of a clean slab, 2 runs (50 atoms): 6 to 47 s each on 16 vCPUs (AMD EPYC).", "rev-vdW-DF2 single point of a clean slab, with the search for lower states, in the DFT code (50 atoms): 43 s on 16 vCPUs (AMD EPYC).", "rev-vdW-DF2 states of a free atom in the DFT code (1 atoms): 22 s on 8 vCPUs (AMD EPYC).", "rev-vdW-DF2 points that settle a minimum, and its search for lower states, in the DFT code, 6 runs (51 atoms): 155 to 1,080 s each on 16 vCPUs (AMD EPYC, Intel Xeon).", "rev-vdW-DF2 single points that steer the search in the DFT code, 5 runs (51 atoms): 41 to 136 s each on 16 vCPUs (AMD EPYC, Intel Xeon).", "rev-vdW-DF2 points that settle a saddle, and its search for lower states, in the DFT code, 8 runs (51 atoms): 167 to 1,361 s each on 16 vCPUs (AMD EPYC, Intel Xeon).", "PBEsol scan of a sheet's lattice constant in the DFT code (2 atoms): 5 s on 8 vCPUs (AMD EPYC).", "PBEsol relaxation of a clean slab, 2 runs (50 atoms): 5 to 38 s each on 16 vCPUs (AMD EPYC).", "PBEsol single point of a clean slab, with the search for lower states, in the DFT code (50 atoms): 46 s on 16 vCPUs (AMD EPYC).", "PBEsol states of a free atom in the DFT code (1 atoms): 13 s on 8 vCPUs (AMD EPYC).", "PBEsol points that settle a minimum, and its search for lower states, in the DFT code, 6 runs (51 atoms): 97 to 349 s each on 16 vCPUs (AMD EPYC, Intel Xeon).", "PBEsol single points that steer the search in the DFT code, 4 runs (51 atoms): 62 to 204 s each on 16 vCPUs (Intel Xeon).", "PBEsol points that settle a saddle, and its search for lower states, in the DFT code, 12 runs (51 atoms): 142 to 2,155 s each on 16 vCPUs (AMD EPYC, Intel Xeon)."]}